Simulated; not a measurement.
{"property": "XPS core-level shifts at a defect", "host": "SiGe, ordered as zinc blende (the real alloy is random)", "formula": "SiGe", "space_group": "F-43m", "defect": "B on a site of Si", "symbol": "B_Si(-1)", "charge": -1, "series": ["Core-level shifts of B in SiGe, ordered as zinc blende (the real alloy is random)", "Core-level shifts of the host's atoms around a guest on a site of Si in SiGe, ordered as zinc blende (the real alloy is random)"], "method": "Every value is calculated by DFT, and not measured, in the plane-wave PAW program VASP 6.6.1. The cell has 216 sites, on a lattice from r²SCAN in our DFT code, with one mean-value k-point, a cutoff of 410 eV, a finer grid for the density than usual and the PAW files B_GW, Ge_GW and Si_GW. The Ge that gets a hole has Ge_d_GW instead, whose d shell is in the valence, both with the hole and without, but not in the relaxation or the table of atoms. The start is the lowest state of this charge in an earlier search of many sites, shapes and spins, in r²SCAN and HSE06. Its relaxation is in the meta-GGA r²SCAN, as a closed shell. That state's bonds, charges and core levels are used to choose at most three atoms, within 5.5 Å of the defect. On that structure, r²SCAN, the screened hybrid HSE06 and the GGA PBEsol give each one's binding energy as the difference of two total energies (ΔSCF), without and with a whole core hole. Its electron leaves the cell, the valence electrons relax, and the atoms and the other core electrons are held. The hole has no spin, and there is no spin–orbit coupling. Such an energy holds a constant of the PAW file, so only its shift is given, from a reference in the same supercell. Our own code aligns each cell with the perfect one by its far atoms' core levels, and takes out the potential of a charged defect's images, as Kumagai and Oba's point charges (Phys. Rev. B 89, 195205) in the crystal's calculated static permittivity. Bader charges are from critic2, with the smooth valence density summed in the whole density's basins, so they can differ from all-electron ones. The warm-ups start from neutral atoms' density, which in a charged cell draws a harmless warning from VASP's mixer (BRMIX).", "definitions": "A positive shift is to a higher binding energy. It's that between two peaks of one sample, with one Fermi level, in the limit of few defects. A defect that moves the Fermi level also moves all the peaks together, which isn't counted. A charged defect's own potential is counted, with no screening by free carriers or by a nearby defect of the other sign. The initial-state part is from the Kohn–Sham core level in the ground state, and the screening part is the rest, which is negative where the electrons screen the hole better than at the reference. The final state is the one that an SCF with a closed shell reached, and there are no satellites, widths or intensities. Few atoms lie beside a dilute defect, so a shift doesn't show that its peak could be seen. A small v is a vacancy.", "lab_check": "This method missed its lab check, whose mark was a mean miss of 25%. On 36 shifts of a host's atom with one or two known bonds changed, r²SCAN's mean miss was 0.63 eV, or 56% of the measured shifts' mean size (59% in HSE06 and 52% in PBEsol). Of the 34 that were measured at 0.3 eV or more, it gave 33 the right sign and 1 almost no shift, but it gave the smaller shift of Si–H in silicon the wrong sign. All are lines of O, C, Si, Ge or As, so no metal's line was checked, and none was measured at a lone defect in a bulk crystal. They are of the same bond at a surface, at an interface or in a film, where its strain, screening and charge differ. Our shift was too large in 13 of the 14 where our defect was charged (mostly O–H), and too small in 15 of the 22 where it was neutral. On 6 shifts between two forms of a guest, mostly in heavily doped or implanted samples, r²SCAN's mean miss was 2.55 eV (89%), with every sign right. Most of that miss is from two shifts in SiO₂ between forms of opposite charge, which it made about 2.5 times too large.", "known_error": "In our tests in r²SCAN, a cell about twice as large moved 35 shifts at 16 charged defects by a mean 0.02 eV (1.5% of their mean size) and at most 0.08, and 12 shifts at 6 neutral ones by a mean 0.04 eV (6%) and at most 0.15, at a deep defect in silicon. A cutoff of 600 eV with harder PAW files for the light elements moved 20 shifts by a mean 0.01 eV (0.7%). Like atoms' core levels in the perfect cells differ by up to 0.04 eV, and mostly by under 0.01, so a shift of under 0.1 eV means little. Searching 61 defects again, with three times the random moves, found a lower state at 7 of their 183 stable charges (4%).", "notes": ["In the search for starts, the same atoms had a lower state as another defect, so this one is metastable.", "With one k-point, atoms that should be alike beside a deep defect in silicon can differ in their places and shifts, and the most shifted of them is the one given. This host's narrow gap probably gives it the same error.", "In our test on one pair of gas molecules, the frozen core of this PAW file for B made the B 1s shift 7% larger than all-electron ΔSCF's in PySCF.", "In our tests on a few gas molecules, the frozen core of this PAW file for Si made Si 2p shifts about 10% larger than all-electron ΔSCF's in PySCF with bonds to F or Cl, and about 20% with bonds to O."], "lines": [{"line": "B 1s", "atom": "B1", "which": "the defect's own B", "neighbours_in_r²SCAN": "4 Ge at 2.14 to 2.15 Å", "against": "the line of B_Ge(-1) in the same crystal", "shift_eV": {"r²SCAN": 0.4, "HSE06": 0.41, "PBEsol": 0.39}, "agreement_between_methods": "The three methods agree on the sign. They span 0.02 eV, or 5% of their mean size.", "parts_in_r²SCAN_eV": {"initial_state": 0.61, "screening": -0.21}, "alignment_and_images_included_in_r²SCAN_eV": -0.01, "reference_sites_in_r²SCAN": [{"neighbours": "4 Si at 2.08 to 2.09 Å"}]}, {"line": "Ge 2p", "atom": "Ge2", "which": "the Ge whose bonds the defect changes most, or one of several such, which is on or near a site of its own, 2.1 Å from the nearest part of the defect", "neighbours_in_r²SCAN": "1 B at 2.14 Å and 3 Si at 2.43 Å", "against": "the line of Ge in the perfect crystal", "shift_eV": {"r²SCAN": -0.38, "HSE06": -0.38, "PBEsol": -0.35}, "agreement_between_methods": "The three methods agree on the sign. They span 0.03 eV, or 8% of their mean size.", "parts_in_r²SCAN_eV": {"initial_state": -0.42, "screening": 0.04}, "alignment_and_images_included_in_r²SCAN_eV": -0.22, "reference_sites_in_r²SCAN": [{"neighbours": "4 Si at 2.40 Å", "Bader_charge_e": -0.35}]}, {"line": "Si 2p", "atom": "Si11", "which": "of the Si at and around the defect, the one with the largest initial-state shift, which is on or near a site of its own, 3.8 Å from the nearest part of the defect", "neighbours_in_r²SCAN": "4 Ge at 2.40 to 2.43 Å", "against": "the line of Si in the perfect crystal", "shift_eV": {"r²SCAN": -0.31, "HSE06": -0.31, "PBEsol": -0.28}, "agreement_between_methods": "The three methods agree on the sign. They span 0.03 eV, or 10% of their mean size.", "parts_in_r²SCAN_eV": {"initial_state": -0.3, "screening": -0.01}, "alignment_and_images_included_in_r²SCAN_eV": -0.21, "reference_sites_in_r²SCAN": [{"neighbours": "4 Ge at 2.40 Å", "Bader_charge_e": 0.35}]}], "structure_in_r²SCAN": {"shape": "One B lies on a 4-fold site of Si, with 4 Ge at 2.14 to 2.15 Å.", "largest_force_eV_per_Å": 0.03, "triplet_above_the_closed_shell_at_this_structure_and_k_point_eV": 1.1, "nearest_and_most_shifted_atoms": {"columns": "atom, x, y and z (Å from the defect's middle), and initial-state shift (eV; B 1s, Ge 2p and Si 2p) from its own site in the perfect crystal, or for one of the defect's own atoms from its reference. The initial-state shifts of Ge are rough here, with the d shell frozen, which has moved them by up to 0.6 eV, or more than their size", "rows": ["B1 0.000 0.000 0.000 +0.61", "Ge2 -1.234 -1.245 -1.231 -0.34", "Ge3 1.245 1.235 -1.232 -0.34", "Ge4 -1.233 1.234 1.247 -0.34", "Ge5 1.239 -1.239 1.241 -0.34", "Si6 -2.716 -0.019 -2.713 -0.30", "Si7 0.020 2.719 -2.714 -0.30", "Si8 -2.717 2.718 0.024 -0.30", "Si9 -0.009 -2.723 -2.716 -0.29", "Si10 2.726 0.012 -2.716 -0.29", "Si11 2.723 -2.721 0.018 -0.30", "Si12 2.725 2.720 -0.007 -0.29", "Si13 -2.720 -2.724 -0.006 -0.29", "Si14 2.721 -0.015 2.725 -0.30", "Si15 0.015 -2.721 2.725 -0.30", "Si16 -0.011 2.719 2.728 -0.29"]}, "references": {"B_Ge(-1)": "One B lies on a 4-fold site of Ge, with 4 Si at 2.08 to 2.09 Å."}, "primitive_cell_Å": ["2.7734 -2.7734 0.0000", "-2.7734 0.0000 -2.7734", "2.7734 2.7734 0.0000"], "supercell_matrix": [[3, 6, 3], [3, 0, 3], [3, 0, -3]], "nearest_image_Å": 16.6}, "run_times": ["r²SCAN relaxation in VASP, with core levels and a triplet's single point, 2 runs (216 atoms): 1,449 to 1,499 s each on 16 vCPUs (AMD EPYC).", "r²SCAN relaxation of the perfect cell in VASP, with core levels (216 atoms): 697 s on 16 vCPUs (AMD EPYC).", "r²SCAN single point in VASP, and its Bader charges in critic2, 3 runs (216 atoms): 791 to 859 s each on 16 vCPUs (AMD EPYC).", "r²SCAN single points without a core hole and with each, in VASP, from a semilocal warm-up, 5 runs (216 atoms): 925 to 2,151 s each on 16 vCPUs (AMD EPYC, Intel Xeon).", "HSE06 single point without a core hole, in VASP, from a semilocal warm-up, 5 runs (216 atoms): 1,260 to 2,264 s each on 16 vCPUs (AMD EPYC, Intel Xeon).", "HSE06 single point with a core hole, in VASP, from a semilocal warm-up, 6 runs (216 atoms): 1,347 to 2,389 s each on 16 vCPUs (AMD EPYC, Intel Xeon).", "PBEsol single points without a core hole and with each, in VASP, from a semilocal warm-up, 5 runs (216 atoms): 280 to 580 s each on 16 vCPUs (AMD EPYC, Intel Xeon).", "PBEsol single point without a core hole, in VASP, from a semilocal warm-up (216 atoms): 227 s on 16 vCPUs (Intel Xeon)."]}